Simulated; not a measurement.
{"formula": "RhIrPt2", "space_group": "P4/nmm", "property": "optical response and colour of a metal", "method": {"name": "r²SCAN", "program": "dft", "known_error": "In our tests on 21 metals, its reflectance near 633 nm missed the measured one by 4 percentage points in the median, but by 19 to 28 in copper, TiN and AuAl₂, and in an earlier test by 38 in VN."}, "notes": ["The spectrum is that of independent particles, without local fields or spin–orbit coupling. The free electrons' damping isn't calculated, but taken as 0.1 eV. The transitions between bands are smeared by 0.1 eV, and their lifetimes, which would smooth peaks and dips, are left out.", "A reflectance is a flat surface's at normal incidence, and the colour is that of its mirror reflection in daylight. They and ε are means over polarisations. The film is free-standing and has that mean ε, and the sunlight is AM1.5G. The sphere is far smaller than the wavelength, and a value for a range is a mean over photon energy.", "The lowest plasmon is taken as the first energy at which ε₁ rises through zero with an ε₂ under 2, or under 5 if that zero is sharp."], "structure": {"origin_choice": 2, "cell": {"a": 3.871, "c": 7.806}, "sites": [["Rh", "2c", 0.25, 0.25, 0.2387], ["Ir", "2a", 0.75, 0.25, 0], ["Pt", "2b", 0.75, 0.25, 0.5], ["Pt", "2c", 0.25, 0.25, 0.7578]], "relaxed_in": "r²SCAN", "starting_structure": "a calculated one from the Alexandria database"}, "values": {"unscreened_plasma_energy_of_free_electrons_eV": 6.86, "least_unscreened_plasma_energy_over_polarisations_eV": 5.7, "polarisation_of_plasmon_and_onset": "across c", "lowest_plasmon_eV": null, "interband_onset_eV": null, "reflectance_percent": {"450 nm": 75, "550 nm": 78, "633 nm": 79, "650 nm": 79}, "permittivity_at_633_nm": {"ε1": -28, "ε2": 29}, "interband_ε2": {"0.5 eV": 241, "0.75 eV": 127, "1 eV": 74, "1.25 eV": 48, "1.5 eV": 37, "2 eV": 28, "3 eV": 14, "5 eV": 4.1}, "plasmonic_quality_−ε1/ε2_at_633_nm": 0.97, "colour_CIELAB": {"L*": 91, "a*": -1, "b*": 2, "C*": 2}, "sunlight_absorbed_by_an_opaque_piece_percent": 18, "daylight_through_a_10_nm_film_percent": 12, "width_of_hyperbolic_range_eV": 0.0, "absorption_of_a_small_sphere_in_water_um2_per_um3": {"400 to 700 nm": 7.9, "700 to 1350 nm": 1.5}, "mean_interband_ε2_from_800_to_2500_nm": 91}, "ground_state": {"method": "r²SCAN", "program": "dft", "energy_above_hull_meV_per_atom": 11, "magnetic_order": "none"}, "notes_on_the_results": {"notes": ["The free electrons' plasma energy is 6.86 eV (7.4 across c and 5.7 along c). The plasmon is given for light polarised across c, where the crystal conducts best. That polarisation's ε₁ first rises through zero at 7.23 eV, but with an ε₂ of 3.2 that is too damped to count as a plasmon. With such a loss a zero counts only if its width is under a fifth of its energy, and this one's width is 4.38 eV. That polarisation has no plasmon up to 24 eV.", "For light polarised across c, the ε₂ of the transitions between bands is already over 1 at 0.3 eV, the lowest energy that is looked at, so no onset is given.", "The absorption of a small sphere of it in water has no strong, clear peak between 0.5 and 5 eV, but rises to 107 μm² per μm³ by 5 eV. The sphere's plasmon needs ε₁ near −3.5 and a small ε₂."]}, "run_times": {"this_property": ["r²SCAN single point with independent-particle optics (8 atoms, 512 k-points, 149 bands, k·p interpolation between the k-points): 3.6 min on 4 vCPUs (Intel Xeon)."]}}